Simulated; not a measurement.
{"formula": "CsTl2CdF5", "space_group": "Immm", "property": "electric field gradients and quadrupole couplings", "method": {"name": "r²SCAN", "program": "dft", "known_error": "In our tests on 74 crystals, 83 quadrupole couplings of various elements lay typically 10% from the measured ones, and within 25% four times in five, though small ones can be far off."}, "notes": ["The gradients are for atoms at rest. Vzz is the tensor's principal value of largest size. A coupling is the size of eQVzz/h, for the isotope's tabulated quadrupole moment Q (Stone, IAEA, INDC(NDS)-0833, 2021). A site's number counts its element's sites in the structure's order.", "Spin–orbit coupling is left out, which can move the gradients at and beside Tl. In our tests it moved some heavy elements' by next to nothing, and Bi's in Bi₂Se₃ by over half.", "We haven't compared a gradient at Tl with measurement, so the known error doesn't cover it.", "The remaining notes are on the crystal's structure and ground state.", "Without spin–orbit coupling, the gap in r²SCAN of a halide of Tl or Pb is typically about 10% too narrow.", "With spin–orbit coupling a gap in r²SCAN is usually too narrow, so it needn't be nearer the real one than the gap without."], "values": {"sites": {"Cs": {"Vzz_1e21_V_per_m2": 7.68, "asymmetry": 0.15, "Vzz_axis": "along c", "isotope": "133Cs", "quadrupole_coupling_size_MHz": 0.637, "highest_NQR_line_MHz": 0.136}, "Tl": {"Vzz_1e21_V_per_m2": -7.38, "asymmetry": 0.73}, "Cd": {"Vzz_1e21_V_per_m2": -1.64, "asymmetry": 0.46}, "F1": {"Vzz_1e21_V_per_m2": 7.25, "asymmetry": 0.19}, "F2": {"Vzz_1e21_V_per_m2": 4.56, "asymmetry": 0.18}}}, "structure": {"cell": {"a": 4.395, "b": 6.474, "c": 12.999}, "sites": [["Cs", "2a", 0, 0, 0], ["Tl", "4j", 0.5, 0, 0.2827], ["Cd", "2c", 0.5, 0.5, 0], ["F", "2d", 0.5, 0, 0.5], ["F", "8l", 0, 0.2371, 0.375]], "relaxed_in": "r²SCAN", "starting_structure": "a calculated one from the Alexandria database"}, "ground_state": {"method": "r²SCAN", "program": "dft", "energy_above_hull_meV_per_atom": 40, "magnetic_order": "none"}, "run_times": {"this_property": ["r²SCAN single point with electric field gradients (9 atoms, 192 k-points): 16 s on 4 vCPUs (Intel Xeon)."]}}